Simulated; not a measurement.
{"formula": "Ba2GeO4", "space_group": "P2_1/m", "property": "relaxed structure and formation energy", "method": {"name": "r²SCAN", "program": "dft", "known_error": "On oxides and halides in our tests, it missed measured formation enthalpies by 0.07 eV per atom and volumes by 1% on average. Its competing phases and elements may have used any of our builds. Put on one zero, their energies agreed within 0.13 meV per atom in nine of ten, but about one magnetic run in fifty ended in another state."}, "notes": ["A learned potential took the relaxation's first steps, and DFT finished it. No distortion of lower symmetry was looked for, except any that an order of spins or orbitals brings, so the crystal may be unstable against one.", "The hull is built from a list of measured and predicted phases of these elements, in the same method. Most of those were relaxed by a learned potential and then loosely by DFT, which in a few left the potential's cell as it was.", "A label such as Ba1 counts that element's sites, in the structure's order.", "The formation energy is relative to bcc Ba, diamond Ge and O₂ molecules.", "The gap in r²SCAN is typically 20 to 30% too narrow, by our tests."], "structure": {"cell": {"a": 5.906, "b": 6.03, "c": 7.546, "beta": 109.91}, "sites": [["Ba", "2e", 0.1846, 0.25, 0.0219], ["Ba", "2e", 0.3022, 0.25, 0.5712], ["Ge", "2e", 0.7638, 0.25, 0.211], ["O", "2e", 0.5596, 0.25, 0.3355], ["O", "2e", 0.6196, 0.25, 0.9628], ["O", "4f", 0.0413, 0.5193, 0.7292]], "relaxed_in": "r²SCAN", "before_relaxation": {"source": "a calculated one from the Alexandria database", "space_group": "P2_1/m", "cell": {"a": 6.026, "b": 6.13, "c": 7.606, "beta": 109.01}, "sites": [["Ba", "2e", 0.189, 0.25, 0.0256], ["Ba", "2e", 0.2918, 0.25, 0.5661], ["Ge", "2e", 0.7591, 0.25, 0.2091], ["O", "2e", 0.5586, 0.25, 0.338], ["O", "2e", 0.6142, 0.25, 0.9622], ["O", "4f", 0.0473, 0.5209, 0.7335]]}}, "values": {"formation_energy_eV_per_atom": -2.646, "energy_above_hull_meV_per_atom": 72, "cohesive_energy_eV_per_atom": 5.41, "band_gap_eV": 4.63, "gap_is_direct": true, "least_direct_gap_eV": 4.63, "density_g_per_cm3": 5.41, "volume_Å3_per_atom": 18.05, "magnetic_order": "none", "dimensions_of_bonding": 3, "is_polar": false, "nearest_neighbours_Å": {"Ge–O": 1.76, "Ba–O": 2.63}, "neighbours": {"Ba1": "9 O at 2.63 to 3.22 Å and 2 Ge at 3.23 and 3.26 Å", "Ba2": "8 O at 2.70 to 3.14 Å", "Ge": "4 O (3 at 1.76 and 1 at 1.77 Å) [GeO₄ tetrahedron, angles 104 to 113°]", "O1": "1 Ge at 1.76 Å and 4 Ba (1 at 2.63, 1 at 2.70 and 2 at 3.14 Å)", "O2": "1 Ge at 1.77 Å and 5 Ba at 2.75 to 3.22 Å", "O3": "1 Ge at 1.76 Å and 4 Ba at 2.64 to 2.99 Å"}, "shortest_distances_of_other_pairs_Å": {"Ba–Ba": 3.67}, "lowest_mixture_of_other_formulas": [{"formula": "Ba3GeO5", "space_group": "P4/ncc", "share_of_atoms": 0.643, "formation_energy_eV_per_atom": -2.738, "structure_is_from": "the Materials Project"}, {"formula": "BaGeO3", "space_group": "C2/c", "share_of_atoms": 0.357, "formation_energy_eV_per_atom": -2.502, "structure_is_from": "OQMD"}], "energy_above_that_mixture_meV_per_atom": 8}, "measured": ["Measured on Ba2GeO4 (orthorhombic, Pnma): density 5.71 g/cm³."], "notes_on_the_results": {"notes": ["Through its 9 O, Ba1 shares faces with 4 Ba and 1 Ge, edges with 4 Ba and 3 Ge, and corners with 9 Ba. Through its 8 O, Ba2 shares faces with 2 Ba, edges with 6 Ba and 3 Ge, and corners with 7 Ba and 2 Ge. Through its 4 O, Ge shares a face with 1 Ba, edges with 6 Ba, and corners with 2 Ba.", "The crystal lies 72 meV per atom above another structure of this formula, one from the Materials Project in space group P2_1/c. That structure has a formation energy of −2.717 eV per atom and 17.1 Å³ per atom, and is listed with 28 atoms in its primitive cell. On its own mesh of k-points, that structure's gap is 4.9 eV in r²SCAN.", "No moments survive from a start with parallel spins.", "The band gap is direct, at Γ. The valence bands are as high at a point near k = (0.19, 0, −0.25), to within 0.01 eV. Here k is in the reciprocal axes of the conventional cell."]}, "run_times": {"relaxation_and_ground_state": ["The learned potential PET-MAD, first guess at the structure, which DFT may not use (14 atoms): 15 s on 4 vCPUs (AMD EPYC).", "r²SCAN single point, 2 runs (14 atoms): 13 s (36 k-points, spin-polarised) and 26 s (144 k-points) on 4 vCPUs (AMD EPYC).", "r²SCAN relaxation (14 atoms, 36 k-points, 5 steps): 15 s on 4 vCPUs (AMD EPYC).", "r²SCAN single point with band energies (14 atoms, 36 k-points, bands at 103 k-points): 9 s on 16 vCPUs (AMD EPYC).", "r²SCAN single point with band energies (14 atoms, 36 k-points, bands at 20 k-points): 11 s on 4 vCPUs (AMD EPYC).", "Together these used 7.7 vCPU-minutes."]}}